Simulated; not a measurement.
{"conductor": "TiB2 (AlB2 type)", "boundary": "(11-22)[1-100] symmetric tilt boundary", "disorientation_deg": 86, "series": ["The resistance of grain boundaries in TiB2 (AlB2 type): symmetric tilt about [1-100]", "The resistance of grain boundaries in TiB2 (AlB2 type): twins by 180° about the boundary's normal", "The resistance of the (11-22)[1-100] symmetric tilt boundary in AlB2 type conductors"], "method": "Landauer transmission at zero bias between two semi-infinite perfect crystals, from plane-wave PAW DFT in our DFT code, in r²SCAN, PBEsol and LAK (the meta-GGA of Lebeda, Aschebrock and Kümmel), all on one structure. The junction's potential comes from a slab of 195 atoms, with about 25 Å or more of each crystal, k-points that span 57 Å or more, Fermi–Dirac occupations at 300 K and no search for lower electronic states. Each crystal's potential comes from a bulk run of its own. The plane waves fade out smoothly around 360 eV in r²SCAN, 330 eV in PBEsol and 570 eV in LAK. The conductance per area, G, is averaged over the electrons' energies at 300 K, with the atoms at rest, and is summed over 2,335 inequivalent k-points in r²SCAN, which the program refined. With G₁ and G₂ the perfect crystals' ballistic conductances, the specific resistance is 1/G − (1/G₁ + 1/G₂)/2, a formula that takes the arriving electrons' directions to be randomised. 1 fΩ m² is 10⁻¹⁵ Ω m². In r²SCAN, PBEsol and LAK we left out the program's second self-consistent run, at 300 K and on refined k-points.", "structure_found_by": "The clean boundary is flat, ordered and at 0 K. 485 trials on interatomic potentials, ranked by the learned potential PET-MAD, proposed its forms, at the crystal's own composition. r²SCAN relaxed the best in a periodic bicrystal, whose boundaries are about 15 Å apart, and this is the lowest that ended soundly, or the simplest that ties with it. It was then set between two perfect crystals at r²SCAN's lattice, which were held at the offset of that bicrystal's grains, and r²SCAN relaxed the 21 Å between them again, in a slab with about 7 Å or more of each.", "tests": "On 15 ordered grain boundaries in 11 conductors, 25 Å of each crystal in the slab changed the resistance by at most 0.5%. Relaxing a region about 10 Å thicker around each of those boundaries changed its resistance by at most 2%. As a second code, SIESTA with TBtrans repeated 200 of our smaller ordered boundaries in PBEsol, on the same structures and by the same formula. Of those, 95 had a guest, and 183 were drawn at random. It gave no result on 2 more. Our DFT code's whole resistance differed from SIESTA's by a median 1.3%, and by at most 20%.", "lab_check": "We found no usable measurement of the resistance of a boundary or fault in such a compound. On elemental metals' clean boundaries this method missed its lab check, as in earlier studies, since real polycrystals resisted up to several times as much.", "results": {"r²SCAN": {"specific_resistance_fOhm_m2": 4.37, "conductance_per_fOhm_m2": 0.1345, "perfect_crystal's_ballistic_conductance_per_fOhm_m2": 0.327, "percent_of_channels_reflected": 58.8, "program's_estimate_of_the_k_sum's_error_in_the_conductance_percent": 0.8}, "PBEsol": {"specific_resistance_fOhm_m2": 4.34, "conductance_per_fOhm_m2": 0.1342, "perfect_crystal's_ballistic_conductance_per_fOhm_m2": 0.322, "percent_of_channels_reflected": 58.3, "program's_estimate_of_the_k_sum's_error_in_the_conductance_percent": 0.7}, "LAK": {"specific_resistance_fOhm_m2": 4.05, "conductance_per_fOhm_m2": 0.1425, "perfect_crystal's_ballistic_conductance_per_fOhm_m2": 0.337, "percent_of_channels_reflected": 57.7, "program's_estimate_of_the_k_sum's_error_in_the_conductance_percent": 0.7}}, "range_across_methods_as_percent_of_their_mean": 7.5, "resistivity_that_one_such_boundary_across_a_line_every_10_nm_would_add_uOhm_cm": {"r²SCAN": 43.7, "PBEsol": 43.4, "LAK": 40.5}, "copper_calculated_likewise": {"boundary": "Σ5 (210)[001] symmetric tilt boundary", "specific_resistance_fOhm_m2": {"r²SCAN": 0.142, "PBEsol": 0.14, "LAK": 0.146}, "this_boundary's_over_that": {"r²SCAN": 31, "PBEsol": 31, "LAK": 28}}, "the_boundary": {"about": "In r²SCAN, for the clean boundary in the periodic bicrystal. A bond joins unlike atoms within 2.97 Å. An atom is disturbed if its neighbours lie, as a root mean square, over a tenth of the shortest bond from their places in either grain.", "lattice_constants_A": [3.025, 3.025, 3.222], "energy_J_m2": 2.345, "excess_volume_A3_per_A2": 0.23, "repeat's_area_A2": 23.2, "the_boundary's_plane_is": "a mirror", "disturbed_atoms_per_nm2": 38.9, "net_bonds_missing_per_nm2": 17.3, "shortest_distances_A": {"bicrystal": {"B–B": 1.74, "B–Ti": 2.28, "Ti–Ti": 2.66}, "bulk": {"B–B": 1.75, "B–Ti": 2.38, "Ti–Ti": 3.02}}}, "its_electrons": {"method": "r²SCAN", "percent_reflected_at_0.15_eV_below_the_Fermi_level_at_it_and_0.15_eV_above": [59, 59, 64], "least_and_most_Bader_charge_e": {"between_the_crystals": {"B": [-0.91, -0.61], "Ti": [1.43, 1.55]}, "in_the_lower_crystal": {"B": -0.77, "Ti": 1.54}}}, "structure": {"repeat_in_the_plane_A": [[5.2391, 0.0, 0.0], [0.0, 4.4195, 0.0]], "lower_crystal": {"fills_the_heights_below_A": 3.977, "vectors_A": [[0.0, -4.4195, 0.0], [5.2391, 0.0, 0.0], [-2.6195, 1.0351, 1.1027]], "atoms_A": [["Ti", 1.31, 3.902, 6.733], ["B", 0.437, 3.762, 8.939], ["B", 2.183, 3.762, 8.939]]}, "atoms_between_A": [["B", 0.437, 4.041, 4.529], ["B", 2.182, 4.041, 4.529], ["Ti", 1.31, 1.831, 4.53], ["B", 3.056, 0.654, 5.634], ["B", 4.803, 0.654, 5.634], ["Ti", 3.929, 2.863, 5.634], ["B", 0.436, 1.69, 6.736], ["B", 2.184, 1.69, 6.736], ["Ti", 1.31, 3.899, 6.735], ["Ti", 3.929, 0.516, 7.841], ["B", 3.056, 2.723, 7.841], ["B", 4.803, 2.723, 7.841], ["B", 2.182, 3.758, 8.942], ["B", 0.437, 3.758, 8.942], ["Ti", 1.31, 1.548, 8.944], ["B", 3.058, 0.37, 10.049], ["B", 4.801, 0.37, 10.049], ["Ti", 3.929, 2.584, 10.045], ["Ti", 1.31, 3.611, 11.135], ["B", 2.19, 1.408, 11.146], ["B", 0.43, 1.408, 11.146], ["B", 3.061, 2.439, 12.281], ["B", 4.798, 2.439, 12.281], ["Ti", 3.929, 0.216, 12.298], ["Ti", 1.31, 1.257, 13.241], ["B", 2.179, 3.478, 13.366], ["B", 0.44, 3.478, 13.366], ["B", 4.858, 0.118, 14.569], ["Ti", 3.929, 2.321, 14.569], ["B", 3.001, 0.118, 14.569], ["B", 0.44, 3.478, 15.773], ["B", 2.179, 3.478, 15.773], ["Ti", 1.31, 1.257, 15.897], ["Ti", 3.929, 0.216, 16.841], ["B", 3.061, 2.439, 16.858], ["B", 4.798, 2.439, 16.858], ["B", 0.43, 1.408, 17.993], ["B", 2.19, 1.408, 17.993], ["Ti", 1.31, 3.611, 18.003], ["B", 4.801, 0.37, 19.089], ["B", 3.058, 0.37, 19.089], ["Ti", 3.929, 2.584, 19.094], ["Ti", 1.31, 1.548, 20.195], ["B", 0.437, 3.758, 20.197], ["B", 2.182, 3.758, 20.197], ["B", 4.803, 2.723, 21.298], ["B", 3.056, 2.723, 21.298], ["Ti", 3.929, 0.516, 21.297], ["B", 2.184, 1.69, 22.402], ["B", 0.436, 1.69, 22.402], ["Ti", 1.31, 3.899, 22.403], ["B", 4.803, 0.654, 23.505], ["B", 3.056, 0.654, 23.505], ["Ti", 3.929, 2.863, 23.504], ["B", 2.182, 4.041, 24.61], ["B", 0.437, 4.041, 24.61], ["Ti", 1.31, 1.831, 24.608]], "upper_crystal": {"fills_the_heights_above_A": 25.162, "vectors_A": [[0.0, 4.4195, 0.0], [-5.2391, 0.0, 0.0], [2.6195, -1.0351, 1.1027]], "atoms_A": [["Ti", 3.929, 0.518, 21.303], ["B", 4.802, 0.657, 23.508], ["B", 3.056, 0.657, 23.508]]}}, "run_times": ["r²SCAN relaxation between two leads, in our DFT code (93 atoms): 15 s on one H100.", "r²SCAN transmission in our DFT code (195 atoms): 113 s on one H100.", "PBEsol transmission in our DFT code (195 atoms): 117 s on one H100.", "LAK transmission in our DFT code (195 atoms): 151 s on one H100."]}